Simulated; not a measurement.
{"formula": "CrSnSe3", "space_group": "P2_1/m", "property": "Bader charges", "method": {"name": "r²SCAN+rVV10, with Bader's analysis of the density", "program": "our DFT code", "known_error": "In our tests on over 100 crystals, our DFT code's and VASP's mean charges of an element differed by 0.01 e in the median, and by about 0.3 e at most, in perchlorates, where our DFT code's match a calculation with all the electrons."}, "notes": ["Sites are numbered by element in the order of the structure's list, and are given only where an element's atoms differ by 0.05 e or more.", "A Bader charge is not an oxidation state: in a salt it's usually smaller, and in an alloy it also counts how the atoms share the space.", "Our own script averages the atoms' charges, and gives any maximum of the density on a bond between two like atoms of a non-metal or metalloid to those atoms.", "Electrons between the atoms, as in an electride, count as an atom's unless the density has a maximum there.", "The values leave out spin–orbit coupling.", "The remaining notes are on the crystal's structure and ground state.", "Without a U, r²SCAN+rVV10 can turn an insulating sulfide or selenide with moments into a metal, as r²SCAN did GaV₄S₈ in our tests, though most such metals had no gap in HSE06 either.", "r²SCAN+rVV10 can give a metal moments that are too large, or that the real one lacks, and can choose the wrong order."], "values": {"mean_charges_e": {"Cr": 1.23, "Sn": 1.11, "Se": -0.78}, "charges_of_unlike_sites_e": {"Se1": -0.71, "Se2": -0.71, "Se3": -0.92}, "mean_basin_volumes_Å3": {"Cr": 11.1, "Sn": 19.6, "Se": 28.8}}, "structure": {"cell": {"a": 6.701, "b": 3.796, "c": 9.208, "beta": 89.25}, "sites": [["Cr", "2e", 0.0767, 0.25, 0.3313], ["Sn", "2e", 0.4257, 0.25, 0.7038], ["Se", "2e", 0.0627, 0.25, 0.8197], ["Se", "2e", 0.3756, 0.25, 0.1579], ["Se", "2e", 0.7732, 0.25, 0.5095]], "relaxed_in": "r²SCAN+rVV10", "starting_structure": "a calculated one from the Alexandria database"}, "ground_state": {"method": "r²SCAN+rVV10", "program": "our DFT code", "energy_above_hull_meV_per_atom": 39, "magnetic_order": "antiferromagnetic"}, "run_times": {"this_property": ["Our DFT code, r²SCAN+rVV10 single point with Bader charges (10 atoms, 396 k-points, spin-polarised): 1.8 min on 16 vCPUs (AMD EPYC)."]}}